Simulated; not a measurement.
{"material": "amorphous SiO₂/largely crystalline HfO₂ with an oxide layer of 75% V and 25% W", "family": "dipole layers between amorphous silica and largely crystalline hafnia", "design": {"dopant": "W", "codopant": "V", "share": 75}, "added_cations_1e14_per_cm2": {"V": 5.44, "W": 1.81}, "method": "Learned potentials made this structure. NEP89 quenched the two films, and PET-MAD relaxed them, and then, with every mass set to 25 u, melted the middle of the stack at 5000 K, held it at 3200 K for 4.5 ps, cooled it to 1400 K in 9 ps and then to 100 K, and relaxed it. r²SCAN at 500 eV (PAW, Γ point, dipole correction) then relaxed it for up to 12 steps, towards 0.12 eV/Å. Atoms tagged 0 stayed where the potentials put them, and those tagged 2 moved as one body. The undoped stacks' and crystalline oxides' values were calculated beforehand in the DFT code, with the same PAW files. A threshold shift is the vacuum step of a blank, which is the same stack with a layer of HfO₂, less this stack's.", "check_against_measurements": "This method missed its check: for six elements, differences between mean shifts were 0.32 V off, where 0.25 was allowed and predicting no change gives 0.44. That supports a large change's direction, and not its size. The other quantities are unchecked. No measured shift was compared for V. No measured shift was compared for W.", "limits": "There is no silicon channel, gate metal or fixed charge, and the layer was put at the interface by hand. The potentials have no explicit long-range electrostatics. PET-MAD's energies favour large dipoles more than r²SCAN's do, so it probably exaggerates differences between layers. The slab's free faces can set its gap. The melt's height is fixed by an assumed volume for each oxide, which the added thickness mostly repeats.", "note": "This is one small glass. Its step scatters from glass to glass by 0.6 to 1.2 V, depending on the layer, so only the mean of many is a prediction. A state's shares are as the DFT code divides it among the atoms, and another division would give other shares.", "zero_of_the_shifts": "The blank only adds HfO₂ to HfO₂, which should shift nothing, yet its vacuum step lies 0.26 ± 0.05 V from that of the stack with no layer, for an unknown cause. So the zero of these shifts is unsure by about that much, and those from the blank were mostly more negative than the measured ones. This layer's mean shift is negative from the blank and positive from the stack with no layer, so the calculation doesn't show which way it moves a threshold.", "threshold_shift_of_all_cells_V": {"mean": -0.19, "standard_error": 0.072, "cells": 119, "mean_from_the_stack_with_no_layer": 0.081}, "r2SCAN": {"vacuum_step_hafnia_less_silica_eV": -1.198, "slab_gap_eV": 2.51, "highest_filled_state_shares": {"O": 0.95, "Si": 0.0, "Hf": 0.05, "V": 0.0, "W": 0.0}, "lowest_empty_state_shares": {"O": 0.28, "Si": 0.0, "Hf": 0.04, "V": 0.68, "W": 0.0}, "threshold_shift_V": -0.42, "largest_force_left_eV_per_angstrom": 0.116, "dopants": {"V": {"effective_coordination_number": 3.82, "oxygen_bond_angstrom": 1.709, "share_of_its_oxygens_on_Si": 0.25, "share_of_its_oxygens_on_Hf": 0.58}, "W": {"effective_coordination_number": 4.31, "oxygen_bond_angstrom": 1.826, "share_of_its_oxygens_on_Si": 0.3, "share_of_its_oxygens_on_Hf": 0.1}}, "Si_O_Si_bridges": 43, "oxygens_on_one_Si": 10, "O_O_bonds": 0}, "structure_from_the_learned_potentials": {"cell_angstrom": [10.5, 10.5, 30.0], "elements": "O O O O Si O Si O O O O O Si O O Si Si Si O Si Si O O O Si O Si O O Si O O O Si O O O O O Si Si O O Si O O O O O Si Si O O O O O O Si Si O Si O O O Si Si O O Si O O Si O O Hf Hf O O O O O O O O O Hf Hf O Hf O Hf Hf Hf Hf O O Hf O Hf O O O O O O O O Hf Hf O Hf Hf Hf O O O Hf O O O O O O Hf O Hf O O O O O O Hf Hf O O O Hf O O O O Hf Hf V O O V O W O O V O O O V O O W O V O V O O O O O O O O O", "tags": "10110000110111101011100100001110110111110001000101110100000011100101001011211212112221121211122221221211121222221122222121121111121221211112221211111111111111111111111111111", "positions_angstrom": [[4.43, 9.641, 10.959], [8.443, 6.073, 7.774], [6.753, 7.542, 12.04], [6.348, 0.867, 11.729], [9.724, 2.888, 8.256], [2.887, 0.908, 7.96], [4.263, 3.494, 6.928], [10.034, 6.24, 5.764], [0.953, 9.191, 9.953], [0.245, 0.554, 11.596], [4.219, 4.968, 6.261], [10.13, 6.482, 10.326], [3.596, 1.781, 9.125], [3.119, 7.37, 10.695], [0.828, 6.22, 12.957], [7.697, 0.242, 5.785], [2.128, 3.607, 10.939], [8.454, 5.959, 6.141], [8.731, 1.998, 12.152], [1.01, 5.765, 14.523], [6.049, 8.242, 13.345], [3.634, 6.554, 8.123], [2.22, 6.694, 5.958], [0.592, 3.22, 11.4], [1.938, 1.7, 6.874], [7.77, 4.581, 5.551], [6.352, 8.117, 6.045], [4.83, 7.526, 5.9], [7.755, 5.616, 10.249], [5.63, 0.094, 10.512], [6.334, 5.039, 12.493], [3.028, 2.708, 6.172], [8.921, 8.792, 8.949], [9.093, 5.675, 9.274], [8.655, 2.882, 7.068], [9.476, 1.97, 9.613], [4.442, 8.153, 13.026], [2.554, 5.228, 14.719], [2.606, 2.15, 10.342], [10.037, 1.96, 11.164], [7.491, 9.409, 8.428], [9.236, 10.458, 5.342], [0.541, 7.594, 7.859], [0.754, 9.529, 11.524], [6.641, 9.567, 5.313], [3.904, 3.24, 8.52], [10.012, 4.357, 8.89], [6.786, 9.759, 9.803], [6.643, 8.289, 7.628], [3.37, 6.108, 9.685], [7.398, 6.062, 11.8], [2.179, 9.28, 12.24], [7.672, 0.173, 7.419], [10.198, 8.43, 12.106], [0.144, 10.117, 7.626], [0.609, 8.67, 5.458], [5.844, 3.1, 6.757], [0.024, 8.908, 8.707], [0.727, 7.261, 6.259], [7.322, 1.73, 5.233], [10.159, 6.8, 11.959], [3.27, 3.98, 12.076], [2.221, 4.942, 9.954], [1.306, 0.767, 5.701], [0.179, 10.134, 5.996], [3.542, 8.558, 11.734], [0.671, 2.4, 7.674], [8.819, 6.132, 12.574], [3.73, 6.478, 6.525], [7.495, 7.1, 5.499], [4.984, 1.058, 9.417], [7.357, 3.101, 6.139], [7.516, 1.899, 20.975], [0.821, 7.064, 15.592], [7.345, 7.137, 24.339], [0.748, 3.835, 20.548], [5.577, 3.086, 10.862], [8.493, 1.888, 24.767], [1.855, 0.925, 18.894], [8.819, 3.639, 22.954], [4.932, 1.981, 20.979], [10.19, 8.91, 21.18], [3.242, 5.384, 24.764], [0.845, 3.635, 22.761], [0.806, 8.887, 24.719], [0.888, 0.033, 20.597], [8.779, 1.789, 19.43], [8.494, 8.886, 24.767], [6.351, 3.645, 20.562], [6.093, 3.64, 22.754], [3.713, 8.825, 18.848], [9.891, 3.83, 16.781], [0.683, 7.218, 20.635], [7.345, 3.638, 24.34], [3.248, 8.891, 24.763], [6.052, 8.889, 24.708], [4.684, 8.89, 23.234], [4.37, 0.152, 19.414], [9.936, 8.888, 23.245], [3.248, 1.888, 24.763], [7.329, 5.34, 20.554], [3.564, 3.638, 22.946], [7.367, 0.14, 19.04], [8.095, 4.39, 16.539], [7.317, 2.979, 18.667], [3.569, 7.138, 22.954], [2.635, 3.419, 19.688], [4.684, 1.89, 23.233], [7.348, 0.136, 24.34], [0.804, 1.889, 24.722], [9.936, 1.889, 23.246], [2.098, 3.636, 24.344], [6.041, 0.263, 20.615], [9.908, 0.084, 19.199], [8.817, 7.141, 22.949], [6.048, 5.389, 24.711], [2.098, 7.138, 24.344], [6.095, 7.136, 22.752], [0.847, 7.141, 22.76], [0.531, 5.394, 17.625], [3.568, 0.14, 22.947], [10.127, 3.361, 18.901], [1.05, 0.513, 15.688], [2.102, 0.137, 24.345], [2.1, 8.812, 20.193], [6.226, 6.986, 20.701], [2.033, 2.816, 16.113], [10.286, 1.949, 21.039], [1.992, 5.694, 20.395], [0.8, 5.392, 24.712], [5.866, 5.917, 17.065], [8.49, 5.39, 24.763], [4.682, 5.387, 23.236], [3.659, 5.329, 19.339], [6.052, 1.891, 24.707], [2.404, 7.206, 18.033], [4.795, 5.256, 21.129], [6.271, 3.97, 17.187], [7.674, 8.152, 20.088], [8.821, 0.138, 22.954], [0.846, 0.137, 22.764], [6.096, 0.137, 22.754], [8.623, 9.049, 18.655], [9.932, 5.391, 23.239], [3.183, 1.685, 19.686], [3.837, 0.762, 15.102], [4.832, 3.628, 15.714], [4.974, 4.346, 11.554], [10.142, 5.451, 21.093], [2.859, 0.92, 16.482], [6.277, 7.489, 14.762], [4.774, 5.473, 10.226], [6.245, 7.495, 16.543], [9.399, 1.84, 16.743], [3.89, 1.835, 17.651], [9.038, 0.387, 14.241], [3.198, 4.088, 15.921], [0.019, 4.61, 15.043], [5.168, 8.558, 17.233], [7.533, 0.917, 13.195], [9.438, 9.638, 16.699], [9.864, 0.451, 15.814], [3.207, 4.898, 17.356], [0.878, 6.983, 17.371], [6.741, 9.707, 13.558], [5.178, 8.924, 21.099], [6.8, 2.012, 14.253], [2.878, 9.751, 17.225], [2.447, 1.344, 21.152], [5.176, 4.06, 18.914], [10.358, 7.714, 18.668], [4.688, 7.08, 19.324], [7.743, 7.86, 17.216]]}, "structure_after_r2SCAN": {"cell_angstrom": [10.5, 10.5, 30.0], "elements": "O O O O Si O Si O O O O O Si O O Si Si Si O Si Si O O O Si O Si O O Si O O O Si O O O O O Si Si O O Si O O O O O Si Si O O O O O O Si Si O Si O O O Si Si O O Si O O Si O O Hf Hf O O O O O O O O O Hf Hf O Hf O Hf Hf Hf Hf O O Hf O Hf O O O O O O O O Hf Hf O Hf Hf Hf O O O Hf O O O O O O Hf O Hf O O O O O O Hf Hf O O O Hf O O O O Hf Hf V O O V O W O O V O O O V O O W O V O V O O O O O O O O O", "tags": "10110000110111101011100100001110110111110001000101110100000011100101001011211212112221121211122221221211121222221122222121121111121221211112221211111111111111111111111111111", "positions_angstrom": [[4.464, 9.599, 10.939], [8.443, 6.073, 7.774], [6.702, 7.466, 11.737], [6.249, 0.951, 11.747], [9.724, 2.888, 8.256], [2.887, 0.908, 7.96], [4.263, 3.494, 6.928], [10.034, 6.24, 5.764], [0.964, 9.214, 9.936], [0.248, 0.558, 11.579], [4.219, 4.968, 6.261], [10.041, 6.576, 10.182], [3.581, 1.781, 9.115], [3.042, 7.392, 10.624], [0.856, 6.05, 12.539], [7.697, 0.242, 5.785], [2.108, 3.581, 10.893], [8.454, 5.959, 6.141], [8.693, 1.96, 12.134], [1.022, 5.483, 14.055], [6.06, 8.111, 13.097], [3.634, 6.554, 8.123], [2.22, 6.694, 5.958], [0.579, 3.21, 11.392], [1.938, 1.7, 6.874], [7.77, 4.581, 5.551], [6.352, 8.117, 6.045], [4.83, 7.526, 5.9], [7.76, 5.449, 10.201], [5.618, 0.109, 10.512], [6.364, 4.979, 12.451], [3.028, 2.708, 6.172], [8.919, 8.804, 8.945], [9.066, 5.643, 9.229], [8.655, 2.882, 7.068], [9.465, 1.971, 9.608], [4.439, 8.011, 12.919], [2.57, 5.013, 14.224], [2.538, 2.12, 10.285], [10.021, 1.954, 11.155], [7.491, 9.409, 8.428], [9.236, 10.458, 5.342], [0.541, 7.594, 7.859], [0.767, 9.537, 11.507], [6.641, 9.567, 5.313], [3.904, 3.24, 8.52], [10.012, 4.357, 8.89], [6.817, 9.825, 9.812], [6.643, 8.289, 7.628], [3.336, 6.105, 9.673], [7.395, 5.992, 11.703], [2.196, 9.299, 12.216], [7.672, 0.173, 7.419], [10.224, 8.419, 12.067], [0.144, 10.117, 7.626], [0.609, 8.67, 5.458], [5.844, 3.1, 6.757], [0.024, 8.908, 8.707], [0.727, 7.261, 6.259], [7.322, 1.73, 5.233], [10.125, 6.814, 11.805], [3.323, 3.865, 11.97], [2.198, 4.925, 9.921], [1.306, 0.767, 5.701], [0.179, 10.134, 5.996], [3.523, 8.533, 11.684], [0.671, 2.4, 7.674], [8.803, 6.176, 12.485], [3.73, 6.478, 6.525], [7.495, 7.1, 5.499], [4.956, 1.052, 9.419], [7.357, 3.101, 6.139], [7.575, 1.484, 20.318], [0.781, 6.782, 15.082], [7.382, 6.716, 23.662], [0.823, 3.428, 19.9], [5.666, 3.139, 10.676], [8.53, 1.466, 24.09], [1.983, 0.49, 18.223], [8.856, 3.217, 22.277], [4.996, 1.563, 20.316], [10.233, 8.493, 20.488], [3.279, 4.962, 24.088], [0.882, 3.213, 22.084], [0.843, 8.465, 24.043], [0.966, -0.383, 19.94], [8.846, 1.377, 18.773], [8.531, 8.464, 24.09], [6.404, 3.224, 19.875], [6.13, 3.218, 22.078], [3.828, 8.413, 18.283], [9.883, 3.485, 16.215], [0.801, 6.79, 20.008], [7.382, 3.216, 23.664], [3.285, 8.469, 24.087], [6.089, 8.467, 24.032], [4.721, 8.468, 22.557], [4.472, -0.21, 18.732], [9.973, 8.466, 22.568], [3.284, 1.466, 24.086], [7.375, 4.933, 19.824], [3.601, 3.216, 22.269], [7.469, -0.268, 18.382], [8.104, 4.036, 15.933], [7.374, 2.523, 17.976], [3.606, 6.716, 22.277], [2.692, 2.976, 19.027], [4.721, 1.468, 22.557], [7.385, -0.286, 23.664], [0.84, 1.467, 24.045], [9.973, 1.467, 22.569], [2.135, 3.214, 23.667], [6.125, -0.167, 19.94], [10.012, -0.303, 18.55], [8.854, 6.719, 22.272], [6.084, 4.967, 24.034], [2.135, 6.716, 23.668], [6.132, 6.714, 22.076], [0.884, 6.719, 22.083], [0.59, 5.01, 17.033], [3.604, -0.281, 22.27], [10.161, 2.996, 18.285], [1.175, -0.03, 15.112], [2.139, -0.285, 23.669], [2.177, 8.419, 19.578], [6.274, 6.554, 20.044], [2.211, 2.303, 15.253], [10.35, 1.532, 20.376], [2.075, 5.247, 19.739], [0.837, 4.97, 24.036], [5.872, 5.432, 16.458], [8.527, 4.969, 24.087], [4.718, 4.965, 22.559], [3.73, 4.876, 18.644], [6.089, 1.469, 24.031], [2.506, 6.791, 17.424], [4.852, 4.802, 20.457], [6.292, 3.433, 16.462], [7.645, 7.895, 19.628], [8.857, -0.284, 22.278], [0.883, -0.285, 22.088], [6.132, -0.285, 22.077], [8.725, 8.616, 18.174], [9.969, 4.969, 22.563], [3.262, 1.261, 19.051], [4.021, 0.227, 14.373], [4.861, 3.371, 14.9], [5.015, 4.299, 11.494], [10.213, 5.044, 20.428], [3.062, 0.456, 15.758], [6.488, 7.225, 14.372], [4.737, 5.506, 10.264], [6.408, 7.017, 16.124], [9.58, 1.445, 16.193], [4.085, 1.43, 16.862], [9.094, 0.015, 13.804], [3.226, 3.694, 15.21], [0.073, 4.268, 14.502], [5.407, 8.159, 16.798], [7.524, 0.794, 13.121], [9.491, 9.196, 16.182], [10.004, 0.005, 15.329], [3.178, 4.346, 16.729], [0.95, 6.604, 16.82], [6.71, 9.585, 13.337], [5.114, 8.514, 20.385], [6.979, 1.732, 14.446], [3.09, 9.327, 16.597], [2.52, 0.94, 20.516], [5.23, 3.586, 18.221], [10.449, 7.311, 18.114], [4.747, 6.619, 18.684], [7.915, 7.248, 16.851]]}, "run_times": ["melt and quench of 2 cells with the learned potential PET-MAD, 64 runs (173 atoms): 3,516 to 6,441 s each on 4 vCPUs (AMD EPYC).", "r²SCAN relaxation, 128 runs (173 atoms): 107 to 1,546 s each on 16 vCPUs (AMD EPYC, Intel Xeon).", "HSE06 single point, 4 runs (173 atoms): 647 to 3,188 s each on 16 vCPUs (AMD EPYC, Intel Xeon)."]}